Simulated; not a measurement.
{"formula": "MgMo2O4", "space_group": "Fd-3m", "property": "surface energy and band edges", "of": {"face": "(3 1 1)", "terminations": ["half a plane of Mo, with 4 O at 0.69 Å beneath it as cut", "half a plane of Mo, with 4 O at 0.63 Å beneath it as cut"]}, "method": {"name": "r²SCAN+U (U = 2.7 eV on Mo) on a slab", "program": "dft"}, "notes": ["The cut leaves half of one plane on each side, and a face that ends in a whole plane can have very different values.", "The cut breaks 14.0 Mo–O (2.14 to 2.15 Å) and 3.1 Mg–O (1.99 Å) bonds per nm², for the two new faces together.", "The slab's two sides differ, so its energy and stress are their means, and any pair of numbers is in the order of the terminations.", "With a U, the d or f electrons at a face may have several states, and no other was sought.", "The slab is bare and stoichiometric. A learned potential (PET-OMat) chose its cut and starting positions, from which r²SCAN+U relaxed it, with its middle held.", "The remaining notes are on the crystal's structure and ground state.", "The gap in r²SCAN+U may be too narrow, but a U on Mo or W can also open a gap in a crystal that is really a metal.", "r²SCAN+U can choose the wrong magnetic order, or give one to a crystal that really has none."], "caution": "Some of these results are doubtful; see the notes after them.", "values": {"mean_surface_energy_J_per_m2": null, "ionisation_energy_eV": null, "electron_affinity_eV": null}, "structure": {"origin_choice": 2, "cell": {"a": 8.783}, "sites": [["Mg", "8a", 0.125, 0.125, 0.125], ["Mo", "16d", 0.5, 0.5, 0.5], ["O", "32e", 0.2558, 0.2558, 0.2558]], "relaxed_in": "r²SCAN+U (U = 2.7 eV on Mo)", "starting_structure": "a calculated one from the Materials Project", "slab": {"atoms": 168, "thickness_A": 15.8, "surface_cell": {"a": 10.81, "b": 12.45, "gamma": 107.5}}}, "ground_state": {"method": "r²SCAN+U", "program": "dft", "energy_above_hull_meV_per_atom": 0, "magnetic_order": "antiferromagnetic"}, "notes_on_the_results": {"notes": ["The slab, or the cell that it's set against, may not have kept the crystal's state of spins and orbitals, since the slab has under a quarter of that cell's gap. So its figures are unreliable, and none is given as a value.", "The remaining notes are on the crystal's structure and ground state.", "In its magnetic order, a distortion strains the crystal by up to 1.0% and shifts atoms by up to 0.04 Å, which is averaged out in the structure that is given.", "A U works against bonds between atoms of Mo or W, and favours moments in their place: in our tests with r²SCAN, it removed the pairs of MoO₂'s measured structure, and took the real La₂Mo₂O₇ from 9 to 67 meV per atom above the hull. Here such atoms have moments and lie near enough to bond, so those moments, the structure and any gap may be false, and the crystal may seem more stable than it is."], "on_the_method": {"known_error": "None applies, since it gives no value."}}, "run_times": {"this_property": ["The learned potential PET-OMat, first guess at the structure, which DFT may not use (28 atoms): 9 s on 4 vCPUs (Intel Xeon).", "The learned potential PET-OMat, screening and relaxations of candidate slabs, 5 runs: from 11 s (at most 96 atoms) to 7.7 min (at most 200 atoms, 3 faces) on 16 vCPUs, summing to 18 min.", "r²SCAN+U single point, 18 runs (spin-polarised): from 23 s (56 atoms, 4 k-points, cell with vacuum) to 9.6 min (168 atoms, 9 k-points, cell with vacuum) on 16 vCPUs, summing to 55 min.", "r²SCAN+U single point, 4 runs (28 atoms, spin-polarised): from 25 s (48 k-points) to 50 s (105 k-points) on 4 vCPUs (AMD EPYC), summing to 2.6 min.", "r²SCAN+U single point, 5 runs (spin-polarised, cell with vacuum): from 7.7 min (84 atoms, 45 k-points) to 29 min (168 atoms, 25 k-points) on 32 vCPUs, summing to 73 min.", "r²SCAN+U relaxation in a fixed cell (84 atoms, 6 k-points, spin-polarised, cell with vacuum, 12 steps): 19 s on one H100 GPU.", "r²SCAN+U relaxation in a fixed cell, 7 runs (spin-polarised, cell with vacuum): from 2.0 min (56 atoms, 9 k-points, 10 steps) to 19 min (84 atoms, 24 k-points, 2 steps) on 16 vCPUs, summing to 55 min.", "r²SCAN+U relaxation in a fixed cell (112 atoms, 24 k-points, spin-polarised, cell with vacuum, 7 steps): 9.9 min on 32 vCPUs (AMD EPYC).", "HSE06 single point with band energies (28 atoms, 3×3×3 k-mesh, bands at 3 k-points, spin-polarised): 2.2 min on 16 vCPUs (Intel Xeon 6975P-C).", "PBEsol+U single point (28 atoms, 8 k-points, spin-polarised): 4 s on 4 vCPUs (AMD EPYC 9R45).", "HSE06 single point, 2 runs (spin-polarised): 87 s (28 atoms, 3×3×3 k-mesh) and 31 min (56 atoms, 4 k-points, cell with vacuum) on 16 vCPUs.", "HSE06 single point, 2 runs (spin-polarised, cell with vacuum): 91 min (84 atoms, 6 k-points) and 2.6 h (112 atoms, 4 k-points) on 32 vCPUs (AMD EPYC).", "r²SCAN+U single point with band energies, 2 runs (28 atoms, bands at 1 k-point, spin-polarised): 17 s (3×3×3 k-mesh) and 20 s (32 k-points) on 4 vCPUs (AMD EPYC).", "r²SCAN+U single point with band energies, 3 runs (spin-polarised, cell with vacuum): from 5.2 min (84 atoms, 16 k-points, bands at 20 k-points) to 17 min (168 atoms, 9 k-points, bands at 14 k-points) on 16 vCPUs (AMD EPYC), summing to 32 min.", "HSE06 single point, unfinished (84 atoms, 8 k-points, spin-polarised, cell with vacuum): 8.3 h on 32 vCPUs (AMD EPYC).", "Together these used 494 vCPU-hours and 19 s of an H100.", "These runs were for 6 cuts of its faces together."]}}